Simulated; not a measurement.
{"formula": "TiWO4", "space_group": "Cmmm", "property": "lattice thermal conductivity", "of": {"temperature_K": 300}, "method": {"name": "harmonic phonons by finite displacements in r²SCAN+U", "program": "Our DFT code for the forces and phonopy 4.13 for the interpolation, with our own scripts for the force constants and sums", "known_error": "In our tests of r²SCAN, 11 of 136 crystals with a measured structure had an imaginary mode, and in 7 crystals whose lowest mode was at 20i to 73i cm⁻¹, VASP's lay within 9 cm⁻¹ of it."}, "notes": ["The modes are counted in a larger cell than the crystal's primitive one, and each wave holds several of the crystal's own. So Γ, the zone's boundary and a wave that doubles the cell are here the larger cell's, and no frequency counts as the crystal's value at one of those.", "Wavevectors q are in the reciprocal axes of the conventional cell.", "The values leave out spin–orbit coupling.", "The remaining notes are on the crystal's structure and ground state.", "The gap in r²SCAN+U may be too narrow, but a U on Mo or W can also open a gap in a crystal that is really a metal.", "The magnetic orders were compared without spin–orbit coupling, which is strong on W, and can change which is lowest.", "r²SCAN+U can choose the wrong magnetic order, or give one to a crystal that really has none."], "caution": "Some of these results are doubtful; see the notes after them.", "structure": {"cell": {"a": 6.565, "b": 6.678, "c": 3.023}, "sites": [["Ti", "2a", 0, 0, 0], ["W", "2c", 0.5, 0, 0.5], ["O", "4h", 0.195, 0, 0.5], ["O", "4i", 0, 0.2913, 0]], "relaxed_in": "r²SCAN+U (U = 1.4 eV on Ti and 3 eV on W)", "starting_structure": "a calculated one from the Alexandria database"}, "values": {"conductivity_W_per_m_K": null}, "ground_state": {"method": "r²SCAN+U", "program": "our DFT code", "energy_above_hull_meV_per_atom": 19, "magnetic_order": "antiferromagnetic"}, "notes_on_the_results": {"notes": ["No conductivity was calculated, since the Boltzmann equation needs every phonon to be real.", "There are imaginary modes at 8 of the 10 wavevectors that were calculated. The lowest calculated mode is 531i cm⁻¹ at q = (0, 1/2, 0). It has 100% of its kinetic energy on O, and moves the atoms mostly along c. O moves furthest. So the crystal, as calculated, would distort at 0 K.", "In a magnet with a gap, an imaginary mode of over half the spectrum's highest frequency may mean that the electrons' calculated state is itself unstable, or nearly so, to another order of charges or orbitals. Its size may then be far off, and it needn't show that the real crystal distorts.", "The remaining notes are on the crystal's structure and ground state.", "Another structure of this formula, one from the Materials Project in space group P2/m, lies 6 meV per atom below the crystal.", "In rougher runs, whose k-points may differ, another magnetic order lies only 2.3 meV per W above the one that is given, and has a gap in r²SCAN+U that is about 0.4 eV narrower.", "Against the structure on which the magnetic orders were first compared, the lowest one's relaxation strains the crystal by up to 2.9% and shifts atoms by up to 0.04 Å.", "A U works against bonds between atoms of Mo or W, and favours moments in their place. In this crystal, atoms of Mo or W have moments, and their polyhedra share edges or faces. Not all such neighbours really bond. But if these do, their moments, their couplings and the gap may be false, and a form with shorter bonds may be more stable. An oxide may also seem much more stable than it is: of 36 with such moments, the U lowered the energy above the hull in 28, and by over 100 meV per atom in 11."]}, "run_times": {"this_property": ["Our DFT code, r²SCAN+U single point, 73 runs (spin-polarised): from 91 s (24 atoms, 256 k-points) to 9.2 min (48 atoms, 128 k-points) on 16 vCPUs (AMD EPYC), summing to 5.1 h.", "Our DFT code, PBEsol+U single point, 4 runs (24 atoms, spin-polarised): from 10 s (3×3×3 k-mesh, light settings) to 16 s (36 k-points) on 4 vCPUs (AMD EPYC), summing to 54 s.", "Our DFT code, PBEsol+U single point, 2 runs (24 atoms, spin-polarised): 12 s (144 k-points) and 17 s (192 k-points) on 16 vCPUs (AMD EPYC).", "Our DFT code, PBEsol+U search for the lowest filling of the orbitals, 2 runs (24 atoms, 3×3×3 k-mesh, spin-polarised, light settings): 11 to 67 s each on 4 vCPUs (AMD EPYC).", "Our DFT code, PBEsol+U relaxation (24 atoms, 96 k-points, spin-polarised, 6 steps): 21 s on 16 vCPUs (AMD EPYC).", "Our DFT code, PBEsol+U single point with band energies, 3 runs (24 atoms, 144 k-points, spin-polarised): from 15 s (bands at 11 k-points) to 27 s (bands at 84 k-points) on 16 vCPUs (AMD EPYC), summing to 63 s.", "Our DFT code, PBEsol+U DFPT permittivity and Born charges with their ground state (24 atoms, 96 k-points, 384-point k-mesh for the field's response in a reduced basis, spin-polarised): 9.2 min on 16 vCPUs (Intel Xeon).", "phonopy, phonon spectrum and thermal properties from given force constants (12 atoms): 6 s on 4 vCPUs (Intel Xeon).", "phonopy, phonon density of states from given force constants (12 atoms): 2 s on 4 vCPUs (Intel Xeon).", "Together these used 85 vCPU-hours."]}}